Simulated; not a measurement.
{"series": "Films of RhSi (MnP type) with diffuse faces", "what_changes": "the face and the current's direction", "about": "These values are gathered from the members' own records, and the series may have further members that aren't given here. A pair of members is compared in the methods that have both. The methods disagree on it if two put it in opposite orders, each by more than any stated margin, and it's otherwise too close to tell if one is within that margin. Signs are counted likewise. A percentage is null where the mean size is within the margin. Agreement between methods doesn't show that they're right.", "quantities": [{"quantity": "the resistivity at 10 nm and 295 K, in µΩ cm", "methods_and_checks": ["Plane-wave PAW DFT, on perfect crystals, each at its functional's own 0 K lattice. Each film or square line is a flawless single crystal at 295 K, with the bulk's bands, and with walls that are assumed to scatter every electron diffusely. Grain boundaries, liners, surface states and confinement are left out, so the narrowest widths only show that model's limit. It's solved in the relaxation-time approximation, in which each state takes the transport time of the nearest patch of the Fermi surface in the bulk's full Boltzmann solution for scattering by phonons. A mean is over 192 evenly spread orientations, as for long grains in series. This model passed its lab check on elemental metals' films. With diffuse faces the main method differed from 16 measured rises in resistivity of thin single-crystal films, of 6 elemental metals and nearly all from one laboratory, by 39% on average (12 too low), where our limit for passing is 50%, and gave about half of the one magnet's. It differed from 12 less certain values by a factor of 1.5 on average. An earlier study of this model missed a stricter limit on more films. Lines are unchecked. No compound has a firm check. The indices count a conventional cell whose a, b and c are 5.54, 3.09 and 6.38 Å."], "members": [{"member": "(001), with the current along [010]", "r²SCAN": 28.2, "PBEsol": 34.4, "RPBE": 31.6, "r²SCAN with spin–orbit coupling": 30.0}, {"member": "(001), with the current at right angles to [010]", "r²SCAN": 308.0, "PBEsol": 328.0, "RPBE": 333.0, "r²SCAN with spin–orbit coupling": 317.0}, {"member": "(100), with the current along [010]", "r²SCAN": 26.8, "PBEsol": 32.1, "RPBE": 30.3, "r²SCAN with spin–orbit coupling": 28.4}, {"member": "(100), with the current at right angles to [010]", "r²SCAN": 75.5, "PBEsol": 74.9, "RPBE": 83.8, "r²SCAN with spin–orbit coupling": 79.5}, {"member": "(010), with the current along [100]", "r²SCAN": 346.0, "PBEsol": 362.0, "RPBE": 372.0, "r²SCAN with spin–orbit coupling": 354.0}, {"member": "(010), with the current at right angles to [100]", "r²SCAN": 86.0, "PBEsol": 85.9, "RPBE": 95.0, "r²SCAN with spin–orbit coupling": 90.7}, {"member": "(110), with the current along [1-10]", "r²SCAN": 261.0, "PBEsol": 275.0, "RPBE": 283.0, "r²SCAN with spin–orbit coupling": 267.0}, {"member": "(110), with the current at right angles to [1-10]", "r²SCAN": 84.3, "PBEsol": 84.2, "RPBE": 93.2, "r²SCAN with spin–orbit coupling": 88.9}, {"member": "(101), with the current along [010]", "r²SCAN": 27.3, "PBEsol": 33.2, "RPBE": 30.9, "r²SCAN with spin–orbit coupling": 29.0}, {"member": "(101), with the current at right angles to [010]", "r²SCAN": 168.0, "PBEsol": 179.0, "RPBE": 187.0, "r²SCAN with spin–orbit coupling": 174.0}, {"member": "(011), with the current along [100]", "r²SCAN": 342.0, "PBEsol": 358.0, "RPBE": 368.0, "r²SCAN with spin–orbit coupling": 350.0}, {"member": "(011), with the current at right angles to [100]", "r²SCAN": 78.4, "PBEsol": 80.0, "RPBE": 86.7, "r²SCAN with spin–orbit coupling": 82.2}, {"member": "(111), with the current along [1-10]", "r²SCAN": 260.0, "PBEsol": 275.0, "RPBE": 282.0, "r²SCAN with spin–orbit coupling": 266.0}, {"member": "(111), with the current at right angles to [1-10]", "r²SCAN": 88.8, "PBEsol": 90.4, "RPBE": 98.1, "r²SCAN with spin–orbit coupling": 92.9}], "agreement": {"margin": 1.0, "all methods": {"on_each_member's_sign": {"agree": 14, "disagree": 0}, "on_each_pair's_order": {"agree": 88, "disagree": 0, "too_close_to_tell": 3}}, "PBEsol against r²SCAN": {"on_each_member's_sign": {"agree": 14, "disagree": 0}, "on_each_pair's_order": {"agree": 88, "disagree": 0, "too_close_to_tell": 3}, "mean_difference": 7.99, "mean_absolute_difference_as_percent_of_the_mean_size": 5.2, "mean_absolute_difference_in_changes_between_members_as_percent_of_their_mean_size": 6.1}, "RPBE against r²SCAN": {"on_each_member's_sign": {"agree": 14, "disagree": 0}, "on_each_pair's_order": {"agree": 88, "disagree": 0, "too_close_to_tell": 3}, "mean_difference": 13.9, "mean_absolute_difference_as_percent_of_the_mean_size": 8.9, "mean_absolute_difference_in_changes_between_members_as_percent_of_their_mean_size": 7.4}, "r²SCAN with spin–orbit coupling against r²SCAN": {"on_each_member's_sign": {"agree": 14, "disagree": 0}, "on_each_pair's_order": {"agree": 88, "disagree": 0, "too_close_to_tell": 3}, "mean_difference": 4.95, "mean_absolute_difference_as_percent_of_the_mean_size": 3.2, "mean_absolute_difference_in_changes_between_members_as_percent_of_their_mean_size": 2.0}}}]}